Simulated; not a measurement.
{"formula": "Na6OsO6", "space_group": "R-3", "property": "orbital make-up of the electronic states", "method": {"name": "r²SCAN, with Löwdin's projections of the states", "program": "our DFT code", "known_error": "In our tests on 61 crystals, our DFT code and VASP agreed within 0.05 eV on a centre and 1 point on a share nine times in ten, but another choice of orbitals often changes a share by 10 to 60% of itself, and typically moves a centre by 0.1 eV, or by 0.3 for an early metal's d and 0.7 for a metal's p."}, "notes": ["Our DFT code projects the states on free atoms' orbitals, made orthogonal by Löwdin's method, and our own script averages over energy, so counts and shares are approximate.", "A shell's centre is the mean energy of the middle 80% of its filled states, over all its element's atoms, and its marks are the means around their 10% and 90% points. Its count includes its share of the bonds, so a formally empty shell has one too.", "What a shell has below the lowest energy that is counted, as in the 2s bands of N, O and F, is left out, so its count can be short.", "Energies are from the valence-band top, and states are counted down to −12 eV. A shell may have gaps between its marks, so its centre is a mean and needn't be a level. Weight in a distant band can pull a mark far out, and the centre too.", "The shares of the highest filled and the lowest empty state are means over any states that are degenerate with them. Those within 0.3 eV can differ, since a flatter band nearby can outweigh that state.", "The rest of the states lies in shells that aren't named, such as most elements' outer s, or in no orbital, as between the atoms. Most metals' empty p shells aren't projected on, so their neighbours' counts and shares take in part of that weight.", "These states are calculated without spin–orbit coupling, which would split Os 5d.", "The remaining notes are on the crystal's structure and ground state.", "The magnetic orders were compared without spin–orbit coupling, which is strong on Os, and can change which is lowest.", "r²SCAN can choose the wrong magnetic order, or give one to a crystal that really has none."], "caution": "The crystal's structure or ground state is in some doubt; see the notes after the results.", "values": {"filled_shells": {"Os 5d": {"electrons_per_atom": 5.1, "centre_eV": -5.08, "lower_mark_eV": -6.2, "upper_mark_eV": -0.1}, "O 2p": {"electrons_per_atom": 5.1, "centre_eV": -3.06, "lower_mark_eV": -5.7, "upper_mark_eV": -1.6}}, "shares_within_0.3_eV_of_the_valence_band_top_percent": {"O 2p": 48, "Os 5d": 44, "the rest": 8}, "shares_within_0.3_eV_of_the_conduction_band_bottom_percent": {"O 2p": 47, "Os 5d": 47, "the rest": 6}, "shares_of_the_highest_filled_state_percent": {"O 2p": 52, "Os 5d": 43, "the rest": 5}, "shares_of_the_lowest_empty_state_percent": {"Os 5d": 48, "O 2p": 45, "the rest": 7}}, "structure": {"cell": {"a": 8.82, "c": 7.362}, "sites": [["Na", "18f", 0.0471, 0.2609, 0.6695], ["Os", "3a", 0, 0, 0], ["O", "18f", 0.0447, 0.1978, 0.1549]], "relaxed_in": "r²SCAN", "starting_structure": "a calculated one, made by putting other elements into a structure from the Materials Project or the Crystallography Open Database and relaxing it with the learned potential PET-OMat"}, "ground_state": {"method": "r²SCAN", "program": "our DFT code", "energy_above_hull_meV_per_atom": 0, "magnetic_order": "antiferromagnetic"}, "notes_on_the_results": {"notes": ["The remaining notes are on the crystal's structure and ground state.", "In its magnetic order, a distortion strains the crystal by up to 0.4% and shifts atoms by up to 0.03 Å, which is averaged out in the structure that is given.", "Without a U, the gap in r²SCAN of a compound with moments on an open d shell can be several times too narrow."]}, "run_times": {"this_property": ["Our DFT code, r²SCAN single point with density of states (26 atoms, 108 k-points, 726-point k-mesh for the density of states, spin-polarised): 3.5 min on 16 vCPUs (Intel Xeon)."]}}